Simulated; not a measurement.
{"material": "amorphous Hf₀.₈P₀.₂O₁.₈N₀.₂ on monolayer MoS₂", "family": "amorphous insulators on monolayer channels", "design": {"channel": "MoS2", "host": "Hf", "guest": "P", "share": 0.2, "nitrogen": 0.1}, "what": "one periodic stack of amorphous Hf₀.₈P₀.₂O₁.₈N₀.₂ and monolayer MoS₂, with two interfaces", "formula": "Hf30Mo12H8N8O72P8S24", "method": "A stack is periodic, with one perfect trigonal prismatic sheet of 12 formula units between the two faces of a film of the insulator. The film was melted and quenched alone by the learned potential PET-MAD, with every mass set to 25 u, and four hydrogens on each face, which extra anions balance (two H₂O in an oxide). Restraints kept it within 21 Å, the anions apart, and each hydrogen on an anion near its face. That potential, with D3's dispersion, laid the sheet on the film and set the stack's height. Then r²SCAN+rVV10 relaxed its atoms for up to about eight steps at Γ, and r²SCAN at one other k-point lined up the sheet and the film's middle by the potentials at their atoms. The insulator's edges are medians over 6 cells of the glass alone, which PET-MAD quenched and r²SCAN relaxed. They are from PBE0 with 1/ε∞ of exact exchange, in one snapshot of PET-MAD's zero-point and 300 K vibrations. The sheet is cut from the 2H crystal, as r²SCAN+rVV10 relaxes that. Its edges are the free sheet's in HSE06, each moved as spin–orbit coupling moves r²SCAN's. The code is our DFT code, but for the crystal, the spin–orbit shifts and the glass's ε∞, which are VASP's.", "check_against_measurements": {"summary": "This method failed its check, against 20 barriers for holes by photoemission on MoS₂ and WS₂ of one or more layers. A change of insulator was 1.31 eV off (root mean square), where 0.5 was allowed and predicting no change gives 1.28. The values were 1.0 eV off, and the worst, one each of TiO₂ and ZnO, 2.5 eV. Three changes of channel on silica were 0.95 eV off, against 0.57. Six conduction edges by internal photoemission were from 0.4 eV too low to 1.4 eV too high. These figures are from before hydrogen was tethered to the anions in the melt. The channel's gap, which the barrier for electrons subtracts, is unchecked, as are the density, the permittivity and the bonds.", "properties": {}}, "caveats": ["The barriers rest on the dipoles of the film's faces, which the potential and the assumed amount of hydrogen set, and the standard errors leave that out. The potential feels no long-range field, and nothing keeps a film unpolarised. So a stack's barriers are for the film's middle, between faces whose own can differ by 2 eV. An insulator that is grown on a sheet may meet it quite differently, and its screening of the sheet's gap isn't included.", "A stack has a gap if r²SCAN gives it over 0.3 eV at its one k-point. The others are averaged in, and the mean is unsound if they are the majority.", "By our own rule, a cell is partly crystallised if its cations' strongest Bragg peak is over half a perfect crystal's. Glassy ones have 0.15 to 0.4 of it, and some lie between.", "The hybrid's gaps of these glasses can miss those of real films by about 2 eV either way. Silica's is 9.9 eV against a measured 8.9 (Afanas'ev and Stesmans, 2000).", "The quick quench leaves defects in some films, such as molecules of water, or silicon with under four anions."], "against_photoemission": "This very pair wasn't compared. In the check's HfO₂ on multilayer MoS₂, the barrier for holes is 0.19 eV above the median of 2 series of measurements (whose values span 0.2 eV). Nitrogen moves the valence edge, and this design may miss by another amount.", "this_stack": {"electron_barrier_ev": 2.107, "hole_barrier_ev": 1.751, "r2scan_gap_at_one_k_point_ev": 1.895}, "mean_of_all_stacks": {"electron_barrier_ev": 2.247, "hole_barrier_ev": 1.617, "percent_with_a_gap": 81.25}, "partly_crystallised": false, "strongest_bragg_peak_of_the_cations": 0.217, "closest_pair_across_without_hydrogen": {"atoms": "S–O", "angstrom": 2.93}, "hydrogens_on_no_anion": 0, "oxygens_with_two_or_more_hydrogens": 0, "quench_ps": 13.8, "structure_from_learned_potential": {"lattice_angstrom": [[11.0, 0.0, 0.0], [-5.5, 9.526, 0.0], [0.0, 0.0, 25.306]], "sites_fractional": [["Mo", 0.1682, 0.6645, 0.0606], ["S", 0.8339, 0.3307, 0.9991], ["S", 0.8348, 0.3293, 0.1216], ["Mo", 0.3336, 0.997, 0.0615], ["S", 0.001, 0.664, 0.9994], ["S", 0.0013, 0.6645, 0.1221], ["Mo", 0.1676, 0.1639, 0.06], ["S", 0.834, 0.8302, 0.999], ["S", 0.8341, 0.8313, 0.1219], ["Mo", 0.3345, 0.4985, 0.0605], ["S", 0.001, 0.1644, 0.9986], ["S", 0.0019, 0.1652, 0.1201], ["Mo", 0.5008, 0.8304, 0.0609], ["S", 0.1686, 0.4987, 0.9989], ["S", 0.1676, 0.4974, 0.1218], ["Mo", 0.5006, 0.3305, 0.0612], ["S", 0.1683, 0.9966, 0.9994], ["S", 0.1661, 0.9978, 0.1221], ["Mo", 0.6676, 0.6645, 0.0606], ["S", 0.3354, 0.3318, 0.9991], ["S", 0.333, 0.3312, 0.122], ["Mo", 0.8341, 0.9971, 0.0602], ["S", 0.5015, 0.6648, 0.9992], ["S", 0.5009, 0.6642, 0.1221], ["Mo", 0.6668, 0.163, 0.0607], ["S", 0.335, 0.8318, 0.9995], ["S", 0.3344, 0.8306, 0.1225], ["Mo", 0.8347, 0.4972, 0.0608], ["S", 0.4988, 0.1635, 0.0004], ["S", 0.5009, 0.1642, 0.1229], ["Mo", 0.0004, 0.8306, 0.0606], ["S", 0.6676, 0.497, 0.9995], ["S", 0.6682, 0.4983, 0.1224], ["Mo", 0.0017, 0.3314, 0.0598], ["S", 0.6663, 0.9965, 0.9994], ["S", 0.6683, 0.9975, 0.1222], ["O", 0.8924, 0.6765, 0.4166], ["O", 0.2535, 0.1199, 0.4736], ["Hf", 0.4982, 0.5909, 0.6541], ["O", 0.9667, 0.7637, 0.3208], ["O", 0.0069, 0.8225, 0.6905], ["Hf", 0.1941, 0.8725, 0.3197], ["O", 0.3433, 0.7521, 0.8573], ["Hf", 0.8609, 0.7115, 0.5061], ["Hf", 0.7563, 0.3103, 0.4968], ["O", 0.3754, 0.6811, 0.6639], ["O", 0.4493, 0.6756, 0.4058], ["Hf", 0.8485, 0.2136, 0.2617], ["O", 0.0199, 0.3874, 0.6334], ["O", 0.0819, 0.746, 0.7814], ["P", 0.5622, 0.976, 0.4606], ["O", 0.1846, 0.9542, 0.3898], ["Hf", 0.978, 0.545, 0.42], ["O", 0.7599, 0.0697, 0.5868], ["N", 0.8269, 0.1113, 0.8762], ["O", 0.8228, 0.8376, 0.7738], ["O", 0.7424, 0.8271, 0.8614], ["O", 0.9215, 0.316, 0.5417], ["O", 0.1136, 0.074, 0.7665], ["P", 0.5888, 0.3466, 0.595], ["O", 0.2989, 0.4179, 0.671], ["O", 0.8984, 0.537, 0.5012], ["O", 0.0229, 0.8895, 0.4811], ["P", 0.6801, 0.7436, 0.8095], ["Hf", 0.9906, 0.5253, 0.5776], ["O", 0.1453, 0.7142, 0.4521], ["O", 0.8642, 0.3966, 0.2396], ["O", 0.1322, 0.6486, 0.6347], ["O", 0.1225, 0.2537, 0.5536], ["N", 0.9574, 0.1227, 0.2345], ["N", 0.5183, 0.2003, 0.6299], ["Hf", 0.8912, 0.2987, 0.7519], ["O", 0.992, 0.0374, 0.6343], ["O", 0.5111, 0.3189, 0.5413], ["O", 0.7056, 0.2588, 0.7139], ["O", 0.5136, 0.6556, 0.5807], ["O", 0.6418, 0.1819, 0.9061], ["O", 0.9978, 0.5198, 0.7213], ["Hf", 0.9941, 0.5324, 0.2903], ["O", 0.0882, 0.1622, 0.3546], ["O", 0.8148, 0.8386, 0.5563], ["Hf", 0.1798, 0.5212, 0.6814], ["N", 0.4011, 0.905, 0.4499], ["O", 0.6129, 0.1075, 0.4964], ["O", 0.2345, 0.6529, 0.7554], ["O", 0.8806, 0.8808, 0.3844], ["O", 0.0378, 0.1954, 0.4492], ["O", 0.0641, 0.044, 0.8823], ["Hf", 0.5587, 0.1627, 0.7692], ["O", 0.5903, 0.469, 0.6222], ["Hf", 0.166, 0.9343, 0.7356], ["O", 0.5584, 0.5172, 0.7207], ["O", 0.576, 0.9843, 0.716], ["O", 0.0907, 0.3401, 0.7342], ["Hf", 0.0093, 0.2786, 0.3751], ["O", 0.7098, 0.7987, 0.6612], ["Hf", 0.9026, 0.8319, 0.6299], ["Hf", 0.2272, 0.9136, 0.4768], ["O", 0.7466, 0.2489, 0.814], ["Hf", 0.4199, 0.8289, 0.7896], ["O", 0.5735, 0.0201, 0.8271], ["N", 0.6254, 0.583, 0.8181], ["O", 0.7361, 0.366, 0.5814], ["O", 0.1278, 0.6622, 0.3535], ["O", 0.3624, 0.9825, 0.7707], ["P", 0.5297, 0.4647, 0.7777], ["P", 0.3516, 0.1196, 0.6459], ["O", 0.8621, 0.0994, 0.7749], ["N", 0.2948, 0.9613, 0.6628], ["O", 0.3833, 0.8803, 0.3402], ["N", 0.5798, 0.7859, 0.7763], ["O", 0.8175, 0.1768, 0.3406], ["N", 0.0025, 0.4774, 0.8119], ["O", 0.6868, 0.3748, 0.4384], ["P", 0.6992, 0.1386, 0.8624], ["O", 0.6661, 0.632, 0.4812], ["O", 0.907, 0.337, 0.4428], ["O", 0.6457, 0.0177, 0.4091], ["O", 0.0489, 0.3891, 0.3049], ["Hf", 0.228, 0.2738, 0.7352], ["Hf", 0.5869, 0.0582, 0.3356], ["O", 0.2766, 0.1517, 0.602], ["P", 0.8614, 0.7396, 0.3657], ["Hf", 0.917, 0.0076, 0.8341], ["O", 0.2582, 0.8852, 0.551], ["O", 0.32, 0.4231, 0.4913], ["O", 0.601, 0.8772, 0.4912], ["Hf", 0.737, 0.9366, 0.7242], ["O", 0.1509, 0.5554, 0.5356], ["O", 0.5607, 0.2187, 0.337], ["O", 0.7145, 0.6273, 0.3485], ["Hf", 0.1004, 0.3791, 0.4934], ["Hf", 0.2967, 0.2511, 0.5303], ["O", 0.3294, 0.1795, 0.6995], ["O", 0.8579, 0.4711, 0.351], ["O", 0.1361, 0.7214, 0.2536], ["Hf", 0.6416, 0.4068, 0.3685], ["Hf", 0.4863, 0.5462, 0.4443], ["O", 0.6481, 0.0672, 0.2623], ["Hf", 0.0687, 0.042, 0.416], ["Hf", 0.3039, 0.7251, 0.4013], ["Hf", 0.3081, 0.8211, 0.614], ["O", 0.2648, 0.025, 0.2702], ["Hf", 0.6425, 0.8535, 0.5647], ["Hf", 0.9601, 0.19, 0.6063], ["O", 0.3665, 0.4022, 0.7869], ["O", 0.5181, 0.919, 0.6081], ["O", 0.475, 0.4124, 0.3932], ["Hf", 0.6463, 0.1026, 0.648], ["P", 0.0752, 0.6053, 0.7726], ["O", 0.9269, 0.6875, 0.5825], ["O", 0.5426, 0.3305, 0.7848], ["O", 0.1477, 0.4858, 0.4172], ["O", 0.8343, 0.1393, 0.6801], ["H", 0.0596, 0.1586, 0.2434], ["H", 0.1421, 0.7512, 0.2175], ["H", 0.3232, 0.1225, 0.2627], ["H", 0.9137, 0.0213, 0.223], ["H", 0.133, 0.0591, 0.9085], ["H", 0.366, 0.7852, 0.8931], ["H", 0.8374, 0.1109, 0.9162], ["H", 0.0116, 0.4854, 0.8516]]}, "structure_after_r2scan": {"lattice_angstrom": [[11.0, 0.0, 0.0], [-5.5, 9.526, 0.0], [0.0, 0.0, 25.306]], "sites_fractional": [["Mo", 0.1637, 0.5911, 0.0676], ["S", 0.8311, 0.2579, 0.0069], ["S", 0.8294, 0.2561, 0.1302], ["Mo", 0.3304, 0.9245, 0.068], ["S", 0.9964, 0.5902, 0.006], ["S", 0.9972, 0.5919, 0.1291], ["Mo", 0.1642, 0.091, 0.067], ["S", 0.8301, 0.7573, 0.0052], ["S", 0.8305, 0.7582, 0.1289], ["Mo", 0.3304, 0.4248, 0.0676], ["S", 0.9974, 0.0927, 0.0056], ["S", 0.9978, 0.0889, 0.1282], ["Mo", 0.4975, 0.7581, 0.0673], ["S", 0.163, 0.424, 0.0062], ["S", 0.1644, 0.4251, 0.1299], ["Mo", 0.4976, 0.2578, 0.0677], ["S", 0.1646, 0.9244, 0.0055], ["S", 0.163, 0.9239, 0.1294], ["Mo", 0.6638, 0.5909, 0.0673], ["S", 0.3316, 0.2588, 0.0057], ["S", 0.3301, 0.2575, 0.1291], ["Mo", 0.8304, 0.9243, 0.0668], ["S", 0.497, 0.591, 0.0057], ["S", 0.4976, 0.5915, 0.129], ["Mo", 0.6632, 0.0907, 0.0679], ["S", 0.3303, 0.758, 0.0058], ["S", 0.331, 0.7579, 0.1294], ["Mo", 0.8301, 0.4241, 0.0682], ["S", 0.4961, 0.0903, 0.0066], ["S", 0.4967, 0.091, 0.1299], ["Mo", 0.9969, 0.758, 0.0671], ["S", 0.6643, 0.4237, 0.0058], ["S", 0.6638, 0.4248, 0.1296], ["Mo", 0.9974, 0.2575, 0.0685], ["S", 0.6633, 0.9253, 0.0053], ["S", 0.6644, 0.9241, 0.1291], ["O", 0.8962, 0.6991, 0.4159], ["O", 0.2561, 0.1418, 0.4704], ["Hf", 0.4991, 0.6115, 0.6518], ["O", 0.9644, 0.7741, 0.3187], ["O", 0.0068, 0.8486, 0.6894], ["Hf", 0.1956, 0.8957, 0.3171], ["O", 0.3452, 0.7671, 0.8563], ["Hf", 0.8621, 0.7322, 0.5038], ["Hf", 0.7597, 0.3306, 0.4947], ["O", 0.3775, 0.7016, 0.6629], ["O", 0.4491, 0.6963, 0.4025], ["Hf", 0.8497, 0.2442, 0.2597], ["O", 0.0224, 0.4081, 0.6316], ["O", 0.0831, 0.7686, 0.7786], ["P", 0.5642, 0.9939, 0.4576], ["O", 0.1846, 0.973, 0.3877], ["Hf", 0.9813, 0.5674, 0.4179], ["O", 0.7619, 0.0948, 0.5827], ["N", 0.8305, 0.1303, 0.8745], ["O", 0.8204, 0.8577, 0.7701], ["O", 0.7397, 0.8451, 0.8578], ["O", 0.9269, 0.3392, 0.5394], ["O", 0.1115, 0.0957, 0.7663], ["P", 0.5891, 0.365, 0.5936], ["O", 0.2997, 0.4376, 0.6691], ["O", 0.9, 0.5575, 0.4999], ["O", 0.0257, 0.9104, 0.48], ["P", 0.6786, 0.7621, 0.8059], ["Hf", 0.995, 0.5468, 0.5753], ["O", 0.15, 0.7362, 0.4501], ["O", 0.8592, 0.4242, 0.2382], ["O", 0.1356, 0.6702, 0.6328], ["O", 0.1263, 0.2756, 0.551], ["N", 0.9773, 0.1693, 0.2382], ["N", 0.516, 0.2213, 0.6302], ["Hf", 0.8935, 0.3217, 0.7514], ["O", 0.9929, 0.0584, 0.6303], ["O", 0.5119, 0.3349, 0.5398], ["O", 0.7125, 0.2829, 0.7127], ["O", 0.5122, 0.6768, 0.5789], ["O", 0.6486, 0.2024, 0.907], ["O", 0.9997, 0.5411, 0.7191], ["Hf", 0.9885, 0.5622, 0.2883], ["O", 0.0952, 0.1874, 0.3527], ["O", 0.8149, 0.858, 0.5539], ["Hf", 0.1813, 0.5426, 0.68], ["N", 0.4051, 0.9322, 0.4441], ["O", 0.6189, 0.1278, 0.4926], ["O", 0.2351, 0.6743, 0.7535], ["O", 0.8859, 0.902, 0.3806], ["O", 0.0386, 0.2167, 0.4468], ["O", 0.0557, 0.0428, 0.8807], ["Hf", 0.5626, 0.178, 0.7671], ["O", 0.5943, 0.492, 0.6185], ["Hf", 0.168, 0.9588, 0.7336], ["O", 0.5613, 0.5364, 0.7171], ["O", 0.5793, 0.014, 0.7162], ["O", 0.0926, 0.3624, 0.7335], ["Hf", 0.0133, 0.3023, 0.3714], ["O", 0.7101, 0.8222, 0.6581], ["Hf", 0.9041, 0.8528, 0.6273], ["Hf", 0.2309, 0.9352, 0.4739], ["O", 0.7475, 0.2673, 0.8134], ["Hf", 0.4196, 0.8482, 0.7895], ["O", 0.5734, 0.0392, 0.8274], ["N", 0.6282, 0.6018, 0.8141], ["O", 0.7353, 0.3784, 0.5817], ["O", 0.1268, 0.6838, 0.3519], ["O", 0.3624, 0.0023, 0.7695], ["P", 0.5322, 0.4822, 0.7739], ["P", 0.3474, 0.1345, 0.6428], ["O", 0.862, 0.12, 0.7726], ["N", 0.2937, 0.9772, 0.6599], ["O", 0.3836, 0.9011, 0.3355], ["N", 0.5771, 0.8046, 0.7732], ["O", 0.8201, 0.1985, 0.3389], ["N", 0.0014, 0.5011, 0.8103], ["O", 0.686, 0.3953, 0.4381], ["P", 0.7012, 0.1575, 0.8622], ["O", 0.6678, 0.6522, 0.4784], ["O", 0.9089, 0.359, 0.4406], ["O", 0.6521, 0.0281, 0.4073], ["O", 0.0441, 0.4187, 0.3037], ["Hf", 0.2268, 0.2937, 0.7329], ["Hf", 0.5931, 0.074, 0.334], ["O", 0.2755, 0.1664, 0.5979], ["P", 0.8621, 0.7572, 0.3643], ["Hf", 0.917, 0.0246, 0.8311], ["O", 0.2697, 0.9079, 0.5477], ["O", 0.3238, 0.4442, 0.4884], ["O", 0.5903, 0.8907, 0.4917], ["Hf", 0.7365, 0.9592, 0.7217], ["O", 0.1557, 0.5777, 0.5337], ["O", 0.5642, 0.2322, 0.3382], ["O", 0.713, 0.6461, 0.3493], ["Hf", 0.1052, 0.4011, 0.4904], ["Hf", 0.2994, 0.2718, 0.5272], ["O", 0.3146, 0.1891, 0.696], ["O", 0.855, 0.4924, 0.3506], ["O", 0.1418, 0.7453, 0.252], ["Hf", 0.6394, 0.4216, 0.3677], ["Hf", 0.4889, 0.5686, 0.441], ["O", 0.6541, 0.0884, 0.2604], ["Hf", 0.0714, 0.0642, 0.4134], ["Hf", 0.3059, 0.7482, 0.3974], ["Hf", 0.3125, 0.84, 0.6114], ["O", 0.2381, 0.0426, 0.2674], ["Hf", 0.6445, 0.8753, 0.5641], ["Hf", 0.9625, 0.2128, 0.6027], ["O", 0.3692, 0.4206, 0.7835], ["O", 0.5241, 0.9413, 0.6102], ["O", 0.4732, 0.4293, 0.3918], ["Hf", 0.6518, 0.1296, 0.6448], ["P", 0.0759, 0.6279, 0.7703], ["O", 0.9308, 0.7095, 0.5806], ["O", 0.5444, 0.3477, 0.7803], ["O", 0.15, 0.507, 0.4147], ["O", 0.836, 0.1586, 0.6766], ["H", 0.0837, 0.2252, 0.24], ["H", 0.1532, 0.7779, 0.2161], ["H", 0.2521, 0.1302, 0.2544], ["H", 0.9474, 0.066, 0.2369], ["H", 0.1391, 0.0753, 0.9014], ["H", 0.3551, 0.7801, 0.894], ["H", 0.8404, 0.13, 0.9146], ["H", 0.0022, 0.5102, 0.85]]}, "definitions": "The barrier for holes is the channel's valence edge less the insulator's, and that for electrons is the insulator's conduction edge less the channel's. By our own rule, the glass's valence edge passes over one filled level for every 20 anions, which in oxides usually puts it 0.2 to 0.7 eV under the highest, and with nitrogen can put it further. Its conduction edge passes over up to as many empty levels that are spread over fewer than ten atoms.", "run_times": ["r²SCAN and HSE06 on the channel in our DFT code, 2 runs (3 to 12 atoms): 8 to 30 s each on 16 vCPUs (AMD EPYC, Intel Xeon).", "melt, quench and vibrations of the glass with PET-MAD, 6 runs (105 atoms): 2,264 to 3,047 s each on 4 vCPUs (AMD EPYC).", "r²SCAN relaxation of the glass in our DFT code, 6 runs (105 atoms): 192 to 1,246 s each on 16 vCPUs (AMD EPYC, Intel Xeon).", "levels of the glass in our DFT code, once with HSE06 and twice with dielectric-dependent PBE0, 6 runs (105 atoms): 442 to 782 s each on 16 vCPUs (AMD EPYC).", "melt and quench of the film with PET-MAD, 16 runs (126 atoms): 1,918 to 2,614 s each on 4 vCPUs (AMD EPYC).", "relaxation of the sheet on the film with PET-MAD and D3, 16 runs (162 atoms): 394 to 1,033 s each on 4 vCPUs (AMD EPYC, Intel Xeon).", "r²SCAN+rVV10 relaxation of the stack in our DFT code, 16 runs (162 atoms): 95 to 273 s each on 16 vCPUs (AMD EPYC)."]}